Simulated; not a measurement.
{"formula": "Ca3Al2Ge3", "space_group": "Pnma", "property": "Bader charges", "method": {"name": "r²SCAN, with Bader's analysis of the density", "program": "our DFT code", "known_error": "In our tests on over 100 crystals, our DFT code's and VASP's mean charges of an element differed by 0.01 e in the median, and by about 0.3 e at most, in perchlorates, where our DFT code's match a calculation with all the electrons."}, "notes": ["Sites are numbered by element in the order of the structure's list, and are given only where an element's atoms differ by 0.05 e or more.", "A Bader charge is not an oxidation state: in a salt it's usually smaller, and in an alloy it also counts how the atoms share the space.", "Our own script averages the atoms' charges, and gives any maximum of the density on a bond between two like atoms of a non-metal or metalloid to those atoms.", "Electrons between the atoms, as in an electride, count as an atom's unless the density has a maximum there."], "caution": "The crystal's structure or ground state is in some doubt; see the notes after the results.", "structure": {"cell": {"a": 11.393, "b": 4.331, "c": 14.775}, "sites": [["Ca", "4c", 0.1055, 0.25, 0.0618], ["Ca", "4c", 0.1231, 0.25, 0.7967], ["Ca", "4c", 0.3947, 0.25, 0.9336], ["Al", "4c", 0.1381, 0.25, 0.2902], ["Al", "4c", 0.1846, 0.25, 0.589], ["Ge", "4c", 0.2988, 0.25, 0.4337], ["Ge", "4c", 0.3602, 0.25, 0.7003], ["Ge", "4c", 0.4287, 0.25, 0.1366]], "relaxed_in": "r²SCAN", "starting_structure": "a calculated one from the Materials Project"}, "values": {"mean_charges_e": {"Ca": 1.36, "Al": 1.37, "Ge": -2.27}, "charges_of_unlike_sites_e": {"Ge1": -2.23, "Ge2": -2.36, "Ge3": -2.23}, "mean_basin_volumes_Å3": {"Ca": 14.6, "Al": 11.9, "Ge": 38.2}}, "ground_state": {"method": "r²SCAN", "program": "our DFT code", "energy_above_hull_meV_per_atom": 0, "magnetic_order": "none"}, "notes_on_the_results": {"notes": ["The remaining notes are on the crystal's structure and ground state.", "The ground state's bands, in r²SCAN, touch or overlap only slightly, and that functional can close a real gap."]}, "run_times": {"this_property": ["Our DFT code, r²SCAN single point with Bader charges (32 atoms, 144 k-points): 43 s on 16 vCPUs (AMD EPYC)."]}}